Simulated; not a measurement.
{"formula": "LaY6Al2", "space_group": "C2/m", "property": "plasma frequency and Fermi velocity", "method": {"name": "r²SCAN", "program": "The DFT code and BoltzTraP2 26.3.1", "known_error": "In our tests on 28 metals, its plasma frequencies missed the measured ones by 13% in the median and were mostly too high, most of all in the magnets Fe and FeSn, at 1.7 and 2.6 times the measured."}, "notes": ["BoltzTraP2 interpolated the bands from 906 irreducible k-points. The sums over the Fermi surface are at 300 K, without spin–orbit coupling. The plasma frequency is Drude's, unscreened. All electrons are taken to have one mean free path λ, which isn't calculated. Correlations that make electrons heavier are left out.", "These are the figures of the magnetic order that is given, and can change much with that order."], "caution": "The crystal's structure or ground state is in some doubt; see the notes after the results.", "values": {"plasma_frequency_eV": 1.57, "rms_fermi_velocity_1e5_m_per_s": 2.41, "resistivity_times_mean_free_path_1e-16_ohm_m2": 51.4, "lowest_plasma_frequency_eV": 0.95, "highest_plasma_frequency_eV": 2.22, "resistivity_times_mean_free_path_along_best_axis_1e-16_ohm_m2": 28.2, "resistivity_times_mean_free_path_along_worst_axis_1e-16_ohm_m2": 121}, "structure": {"cell": {"a": 12.739, "b": 3.701, "c": 12.088, "beta": 108.57}, "sites": [["La", "2a", 0, 0, 0], ["Y", "4i", 0.0225, 0, 0.332], ["Y", "4i", 0.3068, 0, 0.1283], ["Y", "4i", 0.3124, 0, 0.4132], ["Al", "4i", 0.3458, 0, 0.7809]], "relaxed_in": "r²SCAN", "starting_structure": "a calculated one from the Alexandria database"}, "ground_state": {"method": "r²SCAN", "program": "dft", "energy_above_hull_meV_per_atom": 46, "magnetic_order": "antiferromagnetic"}, "notes_on_the_results": {"notes": ["The plasma frequency is 2.22 eV along b, 1.27 at 2° from the normal to the bc plane and 0.95 at 2° from c, with a root mean square of 1.57. On their own k-mesh, these sums have 0.49 states per eV and atom at the Fermi level.", "The resistivity times λ is 28.2 × 10⁻¹⁶ Ω m² along b, 68.4 at 2° from the normal to the bc plane and 121 at 2° from c, with a harmonic mean of 51.4.", "The remaining notes are on the crystal's structure and ground state.", "DFT often gives a metal weak moments that the real one lacks, so this one's may not be real."]}, "run_times": {"this_property": ["r²SCAN single point with band energies, 8 runs (18 atoms, 196 k-points, spin-polarised): from 56 s (bands at 48 k-points) to 2.1 min (bands at 320 k-points) on 16 vCPUs (AMD EPYC), summing to 13 min.", "BoltzTraP2, band interpolation and Boltzmann transport, 4 runs (18 atoms, 24 bands): from 4 s (48 irreducible k-points) to 7 s (906 irreducible k-points) on 4 vCPUs (AMD EPYC), summing to 20 s.", "Together these used 3.4 vCPU-hours."]}}